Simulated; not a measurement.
{"formula": "CaRhAsO6", "space_group": "P-31c", "property": "electronic permittivity and Born charges", "method": {"name": "HSE06 perturbation theory, with the ions held, on the structure from r²SCAN, in its magnetic order", "program": "dft", "known_error": "In our tests of HSE06 on 15 magnetic insulators, beside four in which it gave no value or didn't finish, the electronic permittivity was typically 6% from the measured one, and no crystal's mean error was much over 10%, except in two compounds of Eu, whose values were 20 and 51% too high, but no tested crystal had a moment on a 4d or 5d metal."}, "notes": ["HSE06, or a U, can also open a gap in a crystal that is really a metal, and an insulator's response then doesn't apply to it.", "The indices and the reflectance, at normal incidence, hold well below the gap and above the vibrations, and the polarisability is by Clausius and Mossotti's relation. A single permittivity is a mean over directions, and the single index and the reflectance follow from the mean electronic permittivity. The principal indices are listed lowest first, and the birefringence is their spread.", "Tensors have x along a and y in the plane of a and b, and a Born tensor is that of the atom at its site's listed position, with a row for each direction of the field.", "The structure's stability wasn't tested in HSE06.", "The remaining notes are on the crystal's structure and ground state.", "Without a U, r²SCAN can turn an insulating oxide or halide with moments into a metal.", "r²SCAN can give a metal moments that are too large, or that the real one lacks, and can choose the wrong order."], "caution": "Some of these results are doubtful; see the notes after them.", "structure": {"cell": {"a": 5.003, "c": 10.056}, "sites": [["Ca", "2b", 0, 0, 0], ["Rh", "2c", "1/3", "2/3", 0.25], ["As", "2d", "2/3", "1/3", 0.25], ["O", "12i", 0.0171, 0.3784, 0.6472]], "relaxed_in": "r²SCAN", "starting_structure": "a calculated one from the Alexandria database"}, "values": {"electronic_permittivity": 6.53, "refractive_index": 2.56, "principal_refractive_indices": [1.883, 2.833, 2.833], "birefringence": 0.951, "reflectance_below_the_gap": 0.191, "electronic_polarisability_Å3_per_formula_unit": 16.9, "electronic_permittivity_tensor": [[8.03, 0, 0], [0, 8.03, 0], [0, 0, 3.54]], "born_charges_e": [{"site": "Ca", "mean": 3.04, "tensor": [[2.74, 0.6, 0], [-0.6, 2.74, 0], [0, 0, 3.62]]}, {"site": "Rh", "mean": 5.89, "tensor": [[7.6, 0, 0], [0, 7.6, 0], [0, 0, 2.47]]}, {"site": "As", "mean": 4.27, "tensor": [[5.9, 0, 0], [0, 5.9, 0], [0, 0, 1.02]]}, {"site": "O", "mean": -2.2, "tensor": [[-4.47, -0.95, 0.61], [0.09, -0.95, -0.53], [0.52, -0.29, -1.18]]}]}, "ground_state": {"method": "r²SCAN", "program": "dft", "energy_above_hull_meV_per_atom": 92, "magnetic_order": "ferromagnetic", "kind_of_order_is_decided_in_this_method": false}, "notes_on_the_results": {"notes": ["The crystal has no gap in r²SCAN, and a separate run found one of 1.13 eV in HSE06.", "Where the gap without exact exchange is narrow or closed, as it is here, HSE06's electronic permittivity can be far off.", "The remaining notes are on the crystal's structure and ground state.", "The magnetic order is undecided, since the lowest states are too close to rank with confidence.", "The Rh ions lie on a symmetry axis and, by a rough count from the net moment, may have their d level partly filled. Uniform strains that split it led to no clearly lower state, but no run started from a Jahn–Teller distortion that alternates from ion to ion. So r²SCAN could have missed a gap that needs such a distortion, or an order of the orbitals or charges.", "The ground state leaves out spin–orbit coupling, which is strong on Rh, and can change or remove the moments, and with them the order and any gap."]}, "run_times": {"this_property": ["HSE06 single point (18 atoms, 48 k-points, spin-polarised): 60 s on 16 vCPUs (Intel Xeon).", "HSE06 DFPT permittivity and Born charges with their ground state (18 atoms, 48 k-points, further k-points of its own for the field's response, spin-polarised): 9.0 min on 32 vCPUs (Intel Xeon).", "Together these used 5.1 vCPU-hours."]}}